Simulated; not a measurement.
{"formula": "CaPt2In3", "space_group": "Pn-3m", "property": "relaxed structure and formation energy", "method": {"name": "r²SCAN", "program": "our DFT code", "known_error": "On alloys and other crystals with few anions or none in our tests, it missed measured formation enthalpies by 0.05 eV per atom and volumes by 1.5% on average. Its competing phases and elements may have used any of our builds. Put on one zero, their energies agreed within 0.13 meV per atom in nine of ten, but about one magnetic run in fifty ended in another state."}, "notes": ["A learned potential took the relaxation's first steps, and DFT finished it. No distortion of lower symmetry was looked for, except any that an order of spins or orbitals brings, so the crystal may be unstable against one.", "The values with spin–orbit coupling rest on a further run, with no atom moved. All the others leave it out. In our tests on six compounds, our DFT code and VASP differed by 0.01 eV per atom on average in the coupling's effect on the formation energy.", "The hull is built from a list of measured and predicted phases of these elements, in the same method. Most of those were relaxed by a learned potential and then loosely by DFT, which in a few left the potential's cell as it was.", "In our tests the cohesive energies of 22 transition metals missed by 0.4 eV per atom on average, and a compound carries its elements' errors in proportion.", "The states at the Fermi level are averaged over about 0.1 eV.", "The formation energy is relative to fcc Ca, fcc Pt and tetragonal In.", "Our list of phases has no other structure of this formula, so none was compared."], "structure": {"origin_choice": 2, "cell": {"a": 6.53}, "sites": [["Ca", "2a", 0.25, 0.25, 0.25], ["Pt", "4b", 0, 0, 0], ["In", "6d", 0.25, 0.75, 0.75]], "relaxed_in": "r²SCAN", "before_relaxation": {"source": "a calculated one from the Alexandria database", "space_group": "Pn-3m", "origin_choice": 2, "cell": {"a": 6.59}, "sites": [["Ca", "2a", 0.25, 0.25, 0.25], ["Pt", "4b", 0, 0, 0], ["In", "6d", 0.25, 0.75, 0.75]]}}, "values": {"formation_energy_eV_per_atom": -0.698, "energy_above_hull_meV_per_atom": 77, "cohesive_energy_eV_per_atom": 4.14, "band_gap_eV": 0.0, "states_at_fermi_level_per_eV_per_atom": 0.57, "unenhanced_sommerfeld_coefficient_mJ_per_K2_per_mol_of_atoms": 1.34, "density_g_per_cm3": 9.24, "volume_Å3_per_atom": 23.2, "magnetic_order": "none", "formation_energy_with_spin_orbit_eV_per_atom": -0.674, "band_gap_with_spin_orbit_eV": 0.0, "states_at_fermi_level_with_spin_orbit_per_eV_per_atom": 0.57, "dimensions_of_bonding": 3, "is_polar": false, "nearest_neighbours_Å": {"Ca–Pt": 2.83, "Pt–In": 2.83}, "neighbours": {"Ca": "4 Pt at 2.83 Å and 6 In at 3.26 Å", "Pt": "2 Ca at 2.83 Å and 6 In at 2.83 Å", "In": "4 Pt at 2.83 Å, 2 Ca at 3.26 Å and 4 In at 3.26 Å"}, "lowest_mixture_of_other_formulas": [{"formula": "PtIn2", "space_group": "Fm-3m", "share_of_atoms": 0.5, "formation_energy_eV_per_atom": -0.608, "structure_is_from": "the Materials Project"}, {"formula": "CaPtIn", "space_group": "Pnma", "share_of_atoms": 0.5, "formation_energy_eV_per_atom": -0.944, "structure_is_from": "the Materials Project"}], "energy_above_that_mixture_meV_per_atom": 77}, "notes_on_the_results": {"notes": ["No lower state came from starting with parallel or opposed spins."]}, "run_times": {"relaxation_and_ground_state": ["The learned potential PET-MAD, first guess at the structure, which DFT may not use (12 atoms): 11 s on 4 vCPUs (Intel Xeon).", "Our DFT code, r²SCAN single point, 8 runs: from 10 s (12 atoms, 32 k-points, spin-polarised) to 51 s (12 atoms, 128 k-points, spin-polarised, light settings) on 4 vCPUs (Intel Xeon), summing to 3.8 min.", "Our DFT code, r²SCAN single point, 2 runs (24 atoms, spin-polarised, light settings): 9 s (64 k-points) and 10 s (4×4×4 k-mesh) on 16 vCPUs (AMD EPYC).", "Our DFT code, r²SCAN relaxation (12 atoms, 128 k-points, 4 steps): 27 s on 4 vCPUs (Intel Xeon).", "Our DFT code, r²SCAN single point with band energies (12 atoms, 256 k-points, bands at 48 k-points): 30 s on 4 vCPUs (Intel Xeon).", "Our DFT code, r²SCAN single point with density of states (12 atoms, 5×5×5 k-mesh, 10×10×10 k-mesh for the density of states): 32 s on 4 vCPUs (Intel Xeon).", "Our DFT code, r²SCAN+SOC single point with density of states (12 atoms, 5×5×5 k-mesh, 10×10×10 k-mesh for the density of states): 13 s on 16 vCPUs (AMD EPYC).", "Together these used 30 vCPU-minutes."]}}